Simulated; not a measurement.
{"property": "capture of carriers at a defect's level", "host": "4H-SiC", "formula": "SiC", "space_group": "P6_3mc", "defect": "P on a site of C next to an interstitial C", "symbol": "P_C–C_i", "level": "(+3/+2)", "lies_on": "the quasi-cubic site of C", "series": ["Capture at the levels of P_C–C_i in 4H-SiC", "Capture at the (+3/+2) level of P_C in 4H-SiC, alone and with a neighbouring defect", "Capture at the (+3/+2) level of C_i in 4H-SiC, alone and with a neighbouring defect"], "method": "Every value is calculated by DFT, and not measured, in our plane-wave PAW DFT code. Each is under its method's name: the screened hybrid HSE06; DD-r²SCAN, which is r²SCAN with a share of 1/ε∞ = 0.151 of unscreened exact exchange; the middle-range hybrid HISS; or plain r²SCAN, whose gap is too narrow. The cell has 160 sites, on r²SCAN's lattice, with a shifted 2×2×2 k-mesh and smooth cutoffs centred on 390 eV (HSE06, DD-r²SCAN, HISS and r²SCAN). Each charge's start came from a search of many sites, shapes and spins in r²SCAN and HSE06, on an earlier build, or from further HSE06 relaxations that bettered it. HSE06 relaxed those starts. To find two states that a downhill path joins, one charge's structure is then given the other charge and relaxed. Each method relaxed both states at those spins, and followed each along the line through the minima, with closed shells kept unpolarised. Lower electronic states were searched for at both minima's structures, and not at the other points. The points take a looser SCF tolerance than the default, which moved a test's energy by under 0.2 meV. Where the carrier leaves its orbital on the defect, the difference of the two curves is extended as a straight line. Levels have Kumagai and Oba's correction (Phys. Rev. B 89, 195205), and count from that method's own band edges. The ions beyond the cell are added, as a second vibration that a point charge displaces, to the relaxation energies, Huang–Rhys factors, light, barriers and cross-sections. Cross-sections follow Alkauskas, Yan and Van de Walle (Phys. Rev. B 90, 075202), on each method's anharmonic curves. All take HSE06's electron–phonon coupling with the bands within 26 meV of the edge, uncorrected for the cell's charge, and a point charge's Sommerfeld factor at HSE06's harmonic mean mass. That analysis is by our own code. There is no spin–orbit coupling, dispersion term, vibrational entropy or narrowing of the gap by vibrations.", "lab_check": {"result": "This kind missed most of the marks that were set before it was compared with measurements. Only its levels passed. The figures are HSE06's, mostly for Si, Ge and GaN, and no gate oxide or silicon nitride was checked.", "levels": "Passed in HSE06 and DD-r²SCAN, and missed in the other two. 55 of 57 were found, and missed by 0.13 eV on average (10% of the gap), and by up to 0.67. DD-r²SCAN's missed by 0.13, HISS's by 0.18 and r²SCAN's by 0.28. Differences within a host missed by 0.14 eV, which is 90% of their mean size, though those over 0.2 eV had the right sign in 93% of pairs. The only three in oxides (Ga₂O₃ and ZnO) were all about 0.4 eV too shallow (34 to 71% of their depth). HSE06's gaps of GaN and AlN are 8% too narrow, and the other hybrids' 5 to 16% too wide. Oxides' gaps may be further off.", "relaxation_energies": "Missed. 20 were too large by 0.17 eV on average (53% of the measured mean), as an offset and not a factor, and the other hybrids' were larger still. In GaN about 0.07 eV of that comes from how the measured ones are defined. Changes within a host were good to 28%, and those over 0.1 eV had the right sign in 96% of pairs. Ten phonon energies were 37% too low, largely as they leave out the ions beyond the cell.", "light": "Missed. All 16 energies were too low, by 0.45 eV on average (17%; DD-r²SCAN's missed by 12% and HISS's by 11%) and by up to 1.3 in ZnO, though changes over 0.2 eV within a host all had the right sign. Ten widths in GaN were within 11% on average, but their order was unreliable.", "cross_sections": "Missed badly. 30 of 44 got a value. The 16 that release under three times their relaxation energy were off by a median factor of 10, and by up to 10⁵. The other 14 were off by a median factor of about 6,000, and by up to 10¹⁰ or more, nearly all too low, as were all 7 at attractive centres.", "barriers": "Missed. The cross-sections' own had a value for only 11, which missed by 0.02 eV on average, or as much as their size. Of the 16 classical barriers on the curves, 8 were under 0.1 eV, and the rest were 0.12 to 2.3 eV. So a high barrier or a small cross-section here doesn't show that the real capture is slow."}, "known_error": "A random sample, of 69 levels of 25 defects, was repeated in HSE06 in a cell about twice as large, at one k-point. In gaps over 2 eV the levels moved by 0.3% of the gap on average, the relaxation energies by 1.5% of their mean and the barriers by 5% of theirs. In narrower gaps those were 1.3%, 7% and 27%, the last mostly in a few cases. Cross-sections typically moved under twofold, but at worst by over 10⁵ (in Ge). By the later, fuller set of those repeats, about one in nine distances between the minima, and one in seven Huang–Rhys factors, moved by 10% or more. Searching 26 crossings in all coordinates changed their barriers by about 20% of their mean, and lowered 5 by over 0.1 eV. In a small cell, VASP's HSE06 repeated 172 sums of the two relaxation energies to 0.3% of their mean in the wider gaps, and to 0.5% in the narrower. In one more it ended in another electronic state, and was 55% higher. A barrier that rests on an extended curve is rough. Searching 61 defects again, with three times the random moves, found a lower state at 7 of their 183 stable charges (4%).", "definitions": "Q is the mass-weighted distance along the straight line from the higher charge's minimum (x = 0) to the lower's (x = 1). A charge's relaxation energy is its energy at the other's structure above its own minimum. Its phonon energy is from the cell's curvature along Q about that minimum, and its Huang–Rhys factor counts the phonons in its relaxation. A barrier on the curves is the least classical energy at which the two states meet, with the carrier at its band's edge. Tunnelling or a crossing off the line can make a real activation energy far lower, and a repulsive centre's field adds to it. Marcus's is (released − λ)²/4λ, for the mean relaxation energy λ, where the two are within twofold. A capture is inverted if it releases more than the final charge's relaxation energy. Light's energies are vertical ones, between the level and that band's edge. They're given where they lie in the gap and both charges keep the carrier on the defect, and don't show that it glows. A width is at half height, for a Gaussian. It takes one vibration along the line for all those in the cell, and so is narrower than they would give wherever soft and stiff ones both take part. A cross-section is for direct capture by many phonons alone, into one final structure, and is the coefficient over √(3kT/m), with the density-of-states mass. It leaves out capture through excited or hydrogen-like states, other vibrations, Auger capture and light, so a real one can be far larger. The carrier is taken to be in its band, though many oxides trap holes by themselves. A host's atom between the sites, with an empty site beside it, has sometimes just swung aside by about 1 Å, with its bonds whole. A small v is a vacancy.", "notes_with_values_in_HSE06_unless_they_name_another_method": ["Some of these results are doubtful; see the notes after them."], "band_gap_eV": {"HSE06": 3.14, "DD-r²SCAN": 3.5, "HISS": 3.68, "r²SCAN": 2.61}, "level_above_valence_band_eV": {"HSE06": 0.39, "DD-r²SCAN": 0.46, "HISS": 0.59, "r²SCAN": 0.02}, "distance_between_the_minima_u½Å": {"HSE06": 1.51, "DD-r²SCAN": 1.45, "HISS": 1.41, "r²SCAN": 1.47}, "longest_move_of_an_atom_Å": {"HSE06": 0.26, "DD-r²SCAN": 0.25, "HISS": 0.25, "r²SCAN": 0.25}, "part_of_each_relaxation_energy_from_ions_beyond_the_cell_eV": 0.09, "states": [{"charge": 3, "net_spin_μB": 0, "structure_in_HSE06": "One P lies on a 4-fold site of C, with 4 Si at 2.15 Å. One C lies 0.66 Å from a 4-fold site of C, with 1 C at 1.26 Å and 2 Si at 1.88 to 1.92 Å. Those two atoms are 5.42 Å apart. Of the host's other atoms, these have drawn apart: Si–C from 1.89 to 2.67 Å and Si–C from 1.89 to 2.61 Å.", "relaxation_energy_eV": {"HSE06": 0.72, "DD-r²SCAN": 0.7, "HISS": 0.78, "r²SCAN": 0.62}, "phonon_energy_meV": {"HSE06": 48, "DD-r²SCAN": 49, "HISS": 52, "r²SCAN": 46}, "Huang_Rhys_factor": {"HSE06": 14.0, "DD-r²SCAN": 13.0, "HISS": 14.0, "r²SCAN": 12.0}}, {"charge": 2, "net_spin_μB": 1, "structure_in_HSE06": "One P lies on a 4-fold site of C, with 4 Si at 2.15 to 2.21 Å. One C lies 0.69 Å from a 4-fold site of C, with 1 C at 1.31 Å and 3 Si at 1.86 to 2.21 Å. Those two atoms are 4.41 Å apart. Of the host's other atoms, these have drawn apart: Si–C from 1.89 to 2.62 Å and Si–C from 1.89 to 2.59 Å.", "relaxation_energy_eV": {"HSE06": 0.66, "DD-r²SCAN": 0.66, "HISS": 0.72, "r²SCAN": 0.6}, "phonon_energy_meV": {"HSE06": 52, "DD-r²SCAN": 53, "HISS": 57, "r²SCAN": 49}, "Huang_Rhys_factor": {"HSE06": 12.0, "DD-r²SCAN": 12.0, "HISS": 12.0, "r²SCAN": 11.0}}], "electron_capture": {"reaction": "P_C–C_i(+3) + e⁻ → P_C–C_i(+2)", "centre": "attractive", "energy_released_eV": {"HSE06": 2.75, "DD-r²SCAN": 3.04, "HISS": 3.09, "r²SCAN": 2.58}, "barrier_rests_on_an_extended_curve_in": "DD-r²SCAN and HISS", "barrier_on_the_curves_eV": {"HSE06": "not found, as too few points count", "DD-r²SCAN": "over 2.5", "HISS": "over 2.5", "r²SCAN": "not found, as too few points count"}, "Marcus's_barrier_eV": {"HSE06": 1.52, "DD-r²SCAN": 2.04, "HISS": 1.84, "r²SCAN": 1.6}, "emitted_light_eV": {"HSE06": 2.08, "DD-r²SCAN": 2.38, "HISS": 2.38, "r²SCAN": 1.98}, "its_width_at_0_K_eV": {"HSE06": 0.41, "DD-r²SCAN": 0.42, "HISS": 0.45, "r²SCAN": 0.4}, "doubts_on_the_cross_section": "An attractive centre often captures much faster through its hydrogen-like states.", "direct_multiphonon_cross_section_at_300_K_cm²": {"DD-r²SCAN": "under 1e-24", "HISS": "under 1e-24"}, "in_HSE06": {"coupling_eV_per_u½Å": 0.022, "coupling_taken_at": "P_C–C_i(+2)", "Sommerfeld_factor_at_300_K": 28.0}}, "hole_capture": {"reaction": "P_C–C_i(+2) + h⁺ → P_C–C_i(+3)", "centre": "repulsive", "energy_released_eV": {"HSE06": 0.39, "DD-r²SCAN": 0.46, "HISS": 0.59, "r²SCAN": 0.02}, "barrier_on_the_curves_eV": {"HSE06": 0.04, "DD-r²SCAN": 0.02, "HISS": 0.01}, "Marcus's_barrier_eV": {"HSE06": 0.03, "DD-r²SCAN": 0.02, "HISS": 0.01, "r²SCAN": 0.14}, "absorbed_light_that_frees_the_carrier_eV": {"HSE06": 1.06, "DD-r²SCAN": 1.13, "HISS": 1.31, "r²SCAN": 0.63}, "doubts_on_the_cross_section": "A point charge overstates the repulsion of so heavy or weakly screened a carrier.", "direct_multiphonon_cross_section_at_300_K_cm²": {"HSE06": 4e-21, "DD-r²SCAN": 7.3e-21, "HISS": 9e-21, "r²SCAN": 4.1e-23}, "its_range_among_the_hybrids_in_decades": 0.4, "in_HSE06": {"coupling_eV_per_u½Å": 0.011, "coupling_taken_at": "P_C–C_i(+3)", "Sommerfeld_factor_at_300_K": 2.2e-05, "coefficient_at_300_K_cm³_per_s": 3.7e-14, "cross_section_cm²": {"150 K": 1.4e-22, "450 K": 2e-20}, "its_activation_energy_near_300_K_eV": 0.11}}, "agreement_between_methods": {"the_level_lies": {"in the gap's lower half": "HSE06, DD-r²SCAN, HISS and r²SCAN"}, "the_lower_barrier_on_the_curves_is": {"the hole's": "DD-r²SCAN and HISS"}, "the_electron's_capture_is": {"inverted": "HSE06, DD-r²SCAN, HISS and r²SCAN"}, "the_hole's_capture_is": {"not inverted": "HSE06, DD-r²SCAN, HISS and r²SCAN"}, "range_of_λ_among_the_hybrids_as_percent_of_its_mean": 10}, "atoms_in_HSE06": {"orbital_that_takes_the_carrier": "By Löwdin's projections at x = 0.5 and one k-point, which can make like atoms differ, it has 44% on C2 (mostly p) and 10% on C1 (mostly p), and 6% on the half of the atoms that is furthest from the defect.", "bonds_and_near_distances_that_change_most_Å_from_+3_to_+2": ["Si3–C2 2.623 → 2.215", "C1–Si2 1.920 → 1.844", "Si3–P1 2.148 → 2.211", "C1–C2 1.256 → 1.309", "Si8–C2 1.901 → 1.865", "Si7–C2 1.906 → 1.877"], "columns": "atom | place at x = 0, in Å from the defect's middle | move to x = 1, in Å | moments at x = 0 and 1, in μB | Bader charges likewise", "nearest_atoms": ["C1 | 0.00 0.26 -2.70 | 0.00 -0.03 0.01 | 0.00 0.10 | -0.95 -1.18", "P1 | 0.00 -0.26 2.70 | 0.00 0.00 -0.08 | 0.00 0.01 | -2.10 -2.07", "C2 | -0.01 -0.79 -2.02 | -0.01 0.10 0.24 | 0.00 0.35 | -1.02 -1.36", "Si1 | 0.00 1.85 -1.69 | 0.01 -0.02 -0.04 | 0.00 0.05 | 2.89 2.89", "Si2 | 0.00 -0.21 -4.56 | 0.00 0.02 0.08 | 0.00 0.04 | 2.88 2.90", "Si3 | 0.00 -0.27 0.55 | 0.00 -0.03 -0.15 | 0.00 0.07 | 2.80 2.79", "Si4 | -1.75 0.74 3.44 | 0.02 -0.01 -0.01 | 0.00 0.00 | 2.81 2.80", "Si5 | 1.75 0.74 3.44 | -0.02 -0.01 -0.01 | 0.00 0.00 | 2.81 2.80", "Si6 | 0.00 -2.28 3.44 | 0.00 0.02 -0.01 | 0.00 0.00 | 2.81 2.80", "Si7 | 1.76 -1.35 -1.61 | -0.03 0.01 0.02 | 0.00 0.03 | 2.88 2.88", "Si8 | -1.78 -1.36 -1.61 | 0.03 0.00 0.01 | 0.00 0.04 | 2.88 2.88"]}, "curves_in_HSE06": {"columns": "x | Q in u½Å | the cell's energy in eV above its own minimum, of P_C–C_i(+3) | of P_C–C_i(+2). Brackets mark a point that the curve leaves out, as one charge's electrons are changing their state there or before it, and a dash one that wasn't obtained.", "points": ["-2.07 | -3.12 | 2.618 | (4.181)", "-1.53 | -2.31 | 1.407 | (2.844)", "-1.00 | -1.50 | 0.596 | 1.861", "-0.47 | -0.71 | 0.136 | 1.116", "0.00 | 0.00 | 0.000 | 0.576", "0.25 | 0.38 | 0.039 | 0.345", "0.50 | 0.75 | 0.157 | 0.163", "0.75 | 1.13 | 0.355 | 0.043", "1.00 | 1.51 | 0.631 | 0.000", "1.46 | 2.19 | 1.328 | 0.171", "1.84 | 2.77 | (2.087) | 0.645", "2.18 | 3.28 | (2.937) | 1.469", "2.48 | 3.74 | – | 2.692"]}, "host_crystal": {"primitive_cell_Å": ["3.0779 0.0000 0.0000", "-1.5390 2.6655 0.0000", "0.0000 0.0000 10.0772"], "supercell_matrix": [[0, 4, 0], [2, -1, -1], [-5, -2, 0]], "nearest_image_Å": 12.3, "means_over_directions_in_r²SCAN": {"optical_permittivity": 6.64, "static_permittivity": 10.0, "mean_longitudinal_optical_phonon_meV": 121}, "masses_of_one_band_and_valley_in_HSE06": {"electron": {"density_of_states": 0.35, "harmonic_mean": 0.34}, "hole": {"density_of_states": 1.6, "harmonic_mean": 0.68}}}, "notes_on_the_results": {"notes_with_values_in_HSE06_unless_they_name_another_method": ["In the search for starts this pair at +3 lay above its separated parts at every Fermi level, so there it isn't bound, and would last only while they can't move.", "At the charge +3 the two parts aren't bonded to each other, but lie on opposite sides of one Si.", "At the charge +2 the two parts aren't bonded to each other, but lie on opposite sides of one Si."]}, "run_times": ["HSE06 relaxation and search for lower electronic states in our DFT code, 3 runs (161 atoms): 19 to 30 s each on one H100.", "HSE06 in our DFT code: both charges' relaxations, the points of both curves, and the searches for lower electronic states (161 atoms): 172 s on one H100.", "HSE06 relaxation of the perfect supercell, and band edges in the primitive cell, in our DFT code (160 atoms): 12 s on one H200.", "HSE06 electron–phonon couplings with the band edges in our DFT code (161 atoms): 111 s on one H100.", "DD-r²SCAN in our DFT code: both charges' relaxations, the points of both curves, and the searches for lower electronic states (161 atoms): 188 s on one H100.", "DD-r²SCAN relaxation of the perfect supercell, and band edges in the primitive cell, in our DFT code (160 atoms): 15 s on one H100.", "HISS in our DFT code: both charges' relaxations, the points of both curves, and the searches for lower electronic states (161 atoms): 212 s on one H100.", "HISS relaxation of the perfect supercell, and band edges in the primitive cell, in our DFT code (160 atoms): 33 s on one H200.", "r²SCAN in our DFT code: both charges' relaxations, the points of both curves, and the searches for lower electronic states (161 atoms): 1,045 s on 32 vCPUs (AMD EPYC 9755).", "r²SCAN relaxation of the perfect supercell, and band edges in the primitive cell, in our DFT code (160 atoms): 17 s on 32 vCPUs (AMD EPYC)."]}